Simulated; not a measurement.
{"formula": "KBH4", "space_group": "P4_2/nmc", "property": "relaxed structure and ground state", "method": {"name": "vdW-DF3-opt2", "program": "VASP 6.6.1", "in_general": "The crystal is relaxed with density functional theory in VASP, a plane-wave PAW code, using vdW-DF3-opt2, a nonlocal van der Waals functional, with spin. DFT starts from a learned potential's guess (PET-MAD or PET-OMat) where that lies near the starting structure, and from the starting structure too where the guess goes far. A few collinear magnetic orders are tried wherever a moment survives, and the relaxation keeps the starting symmetry unless such an order lowers it. All this is at 0 K, for perfectly ordered crystals, without zero-point energy, spin–orbit coupling or a Hubbard U. VASP gives the energies, forces and stresses, and our own optimiser moves the atoms and the cell, with the stress corrected for the finite cutoff.", "caveats": ["At room temperature it is cubic, with its BH₄ ions oriented at random. This is the ordered tetragonal form that it takes when cold."]}, "values": {"volume_Å3_per_atom": 11.54, "density_g_per_cm3": 1.29, "formation_energy_eV_per_atom": -0.426, "band_gap_eV": 5.86, "least_direct_gap_eV": 5.89, "magnetic_order": "none"}, "structure": {"origin_choice": 2, "cell": {"a": 4.623, "c": 6.478}, "sites": [["K", "2a", 0.75, 0.25, 0.75], ["B", "2b", 0.75, 0.25, 0.25], ["H", "8g", 0.25, 0.5324, 0.6404]], "relaxed_in": "vdW-DF3-opt2", "starting_structure": "a measured one, of the deuterated compound, from the Crystallography Open Database", "before_relaxation": {"space_group": "P4_2/nmc", "origin_choice": 2, "cell": {"a": 4.684, "c": 6.571}, "sites": [["K", "2a", 0.75, 0.25, 0.75], ["B", "2b", 0.75, 0.25, 0.25], ["H", "8g", 0.25, 0.54, 0.644]]}}, "measured": ["Measured at an unlisted temperature: a = 4.684 Å and c = 6.571 Å (Renaudin et al., Journal of Alloys and Compounds 375, 98, 2004; COD 1533050). That crystal had deuterium in place of hydrogen. The relaxed volume is 4.0% smaller. In the measured cell, the relaxed fractional coordinates put every atom within 0.05 Å of its measured place."], "notes_on_the_results": {"notes": ["Relaxed KBH₄: space group P4_2/nmc, 12 atoms in the primitive cell, 11.54 Å³ per atom, 1.29 g/cm³", "Neighbours: K has 12 H (4 at 2.72 and 8 at 2.75 Å). B has 4 H at 1.23 Å. H has 1 B at 1.23 Å and 3 K (1 at 2.72 and 2 at 2.75 Å).", "Formation energy: −0.426 eV per atom, from bcc K (space group Im-3m), α-rhombohedral B (space group R-3m) and H₂ molecules.", "Magnetism: no moments survive from a start with parallel spins.", "Band gap (vdW-DF3-opt2): 5.86 eV, indirect, from Γ to M. The least direct gap is 5.89 eV, at a point near k = (0, 0, 0.17). Here k is in the reciprocal axes of the conventional cell."]}, "run_times": {"this_calculation": ["VASP, vdW-DF3-opt2 single point, 2 runs (12 atoms): 19 s (150 k-points) and 20 s (36 k-points, spin-polarised, light settings) on 16 vCPUs.", "The learned potential PET-OMat, finite-difference Hessian to precondition DFT's relaxation (12 atoms): 7 s on 4 vCPUs (AMD EPYC).", "VASP, vdW-DF3-opt2 relaxation (12 atoms, 36 k-points, 3 steps): 29 s on 16 vCPUs (Intel Xeon).", "VASP, vdW-DF3-opt2 single point with band energies (12 atoms, 64 k-points, bands at 94 k-points): 68 s on 16 vCPUs (Intel Xeon).", "Together these used 37 vCPU-minutes."]}}